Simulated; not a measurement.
{"formula": "MoO2", "space_group": "P4_2/mnm", "property": "vacancy", "of": {"defect": "Mo vacancy", "charge": 0}, "method": {"name": "r²SCAN+U (U = 2.7 eV on Mo) supercell, relaxed in a fixed cell", "program": "dft"}, "notes": ["It is in a ferromagnetic supercell of 72 atoms that repeats every 9.3 Å.", "No start put an electron or a hole on a chosen atom, so a lower state in which one is trapped may have been missed.", "With a U, the energy of elemental Mo has a shift that is fitted to measured formation enthalpies.", "In the compound the chemical potential of Mo is at most its element's, and wherever it is lower, the vacancy costs less by as much.", "The remaining notes are on the crystal's structure and ground state.", "r²SCAN+U can choose the wrong magnetic order, or give one to a crystal that really has none."], "caution": "The crystal's structure or ground state is in some doubt; see the notes after the results.", "values": {"formation_energy_with_its_atom_put_in_its_element_eV": 4.99, "the_same_with_no_atom_moved_eV": 8.47, "element_as": "Mo's fitted energy", "change_of_net_moment_muB": -6.0}, "structure": {"cell": {"a": 4.655, "c": 3.201}, "sites": [["Mo", "2a", 0, 0, 0], ["O", "4f", 0.3033, 0.3033, 0]], "relaxed_in": "r²SCAN+U (U = 2.7 eV on Mo)", "starting_structure": "a calculated one from the Materials Project"}, "ground_state": {"method": "r²SCAN+U", "program": "dft", "energy_above_hull_meV_per_atom": 0, "magnetic_order": "ferromagnetic"}, "notes_on_the_results": {"notes": ["Relaxing moves the nearest atoms: 6 O by 0.11 to 0.30 Å outwards.", "A learned potential (PET-OMat) gave DFT its first guess, and found no other low minimum by pushing the atoms around this vacancy. From the undistorted crystal, DFT reached the same energy.", "The remaining notes are on the crystal's structure and ground state.", "The crystal's relaxation moved far from the starting structure.", "The crystal's relaxation began in space group P2_1/c with 12 atoms in the primitive cell, and ended within 0.03 Å of the higher symmetry of space group P4_2/mnm.", "Learned potentials relaxed some other structures of this formula and put them higher, and DFT didn't calculate them, so one may still be lower.", "The crystal comes out as a metal with its U, which suits insulators: a U favours moments, and an order of charges or orbitals that would open a gap can be missed.", "A U works against bonds between atoms of Mo or W, and favours moments in their place: in our tests with r²SCAN, it removed the pairs of MoO₂'s measured structure, and took the real La₂Mo₂O₇ from 9 to 67 meV per atom above the hull. Here such atoms have moments and lie near enough to bond, so those moments, the structure and any gap may be false, and the crystal may seem more stable than it is."]}, "run_times": {"this_property": ["The learned potential PET-OMat, relaxations of a supercell with a vacancy (71 atoms, 1 defect position): 55 s on 16 vCPUs (AMD EPYC).", "r²SCAN+U relaxation in a fixed cell, 3 runs (16 k-points, spin-polarised): from 3.1 min (72 atoms, 4 steps) to 18 min (71 atoms, 12 steps) on 16 vCPUs (AMD EPYC), summing to 28 min.", "r²SCAN+U single point, 2 runs (spin-polarised): 1.7 min (12 atoms, 1,200 k-points) and 3.3 min (71 atoms, 16 k-points) on 16 vCPUs (AMD EPYC).", "r²SCAN+U single point (12 atoms, 96 k-points, spin-polarised): 8 s on 4 vCPUs (AMD EPYC).", "r²SCAN+U single point (71 atoms, 200 k-points, spin-polarised): 33 min on 32 vCPUs (Intel Xeon).", "Together these used 27 vCPU-hours.", "Its runs, timed or not, include those on the perfect crystal, but not any shared ones behind its element's energy."]}}